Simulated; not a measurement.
{"formula": "CuInSe2", "space_group": "I-42d", "property": "core-level shift in X-ray photoemission", "of": {"line": "Se 3d", "reference": "2H-NbSe₂, in space group 194"}, "method": {"name": "r²SCAN without spin–orbit coupling, with a core electron taken out of one atom in a supercell of 64 atoms, and the valence electrons relaxed (ΔSCF). Our own script subtracts the reference crystal's result", "program": "VASP 6.6.1", "known_error": "In our tests on 43 lines of metals it missed the measured shifts by 0.3 eV on average, and Pd's and Pt's in intermetallics were about 0.6 too high."}, "notes": ["A positive shift is a higher binding energy than the reference's. The initial-state part is from the level's depth in the ground state, and the screening part is positive where the hole is screened less well than in the reference. Satellites, vibrations and surfaces are left out.", "The level's depth is from the crystal's own cell, and the screening part from two runs of the supercell with the same settings, with the hole and without. There the hole's atom is a species of its own, and the others may have softer PAW files.", "The reference was calculated at its measured structure.", "The remaining notes are on the crystal's structure and ground state.", "r²SCAN puts Cu's and Ag's filled d levels too high, so such a compound's gap is typically 0.6 to 1.1 eV too narrow, and can close."], "caution": "Some of these results are doubtful; see the notes after them.", "values": {"binding_energy_from_the_fermi_level_eV": 54.21, "binding_energy_shift_eV": 1.11, "initial_state_part_eV": 0.84, "screening_part_eV": 0.27, "counted_from": "the Fermi level", "reference_counted_from": "the Fermi level"}, "structure": {"cell": {"a": 5.803, "c": 11.67}, "sites": [["Cu", "4a", 0, 0, 0], ["In", "4b", 0, 0, 0.5], ["Se", "8d", 0.2205, 0.25, 0.125]], "relaxed_in": "r²SCAN", "starting_structure": "a measured one from the Crystallography Open Database"}, "ground_state": {"method": "r²SCAN", "program": "our DFT code", "energy_above_hull_meV_per_atom": 0, "magnetic_order": "none"}, "notes_on_the_results": {"notes": ["The crystal has too few states at the Fermi level to take the hole's electron, so the supercell is left charged, with no correction for that. The energies may be too low by 0.1 to 0.3 eV."]}, "run_times": {"this_property": ["VASP, r²SCAN ground state with its core levels, 2 runs: 56 s (6 atoms, 784 k-points) and 62 s (8 atoms, 432 k-points) on 16 vCPUs.", "VASP, r²SCAN ΔSCF core-level binding energy from a ground state and a core-hole run, 3 runs: from 11 min (54 atoms, 3×3×3 k-mesh) to 17 min (64 atoms, 16 k-points) on 16 vCPUs, summing to 45 min.", "Together these used 12 vCPU-hours.", "Its runs, timed or not, include those on its reference."]}}